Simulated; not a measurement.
{"material": "amorphous SiO₂/largely crystalline HfO₂ with an oxide layer of Sm, at 3.6×10¹⁴ cations/cm²", "family": "thinner and thicker dipole layers between amorphous silica and largely crystalline hafnia", "design": {"dopant": "Sm", "codopant": null, "share": 50, "cations": 4}, "added_cations_1e14_per_cm2": {"Sm": 3.63}, "method": "Learned potentials made this structure. NEP89 quenched the two films, and PET-MAD relaxed them, and then, with every mass set to 25 u, melted the middle of the stack at 5000 K, held it at 3200 K for 4.5 ps, cooled it to 1400 K in 9 ps and then to 100 K, and relaxed it. r²SCAN in our DFT code at 500 eV (PAW, Γ point, dipole correction) then relaxed it for up to 12 steps, towards 0.12 eV/Å. Atoms tagged 0 stayed where the potentials put them, and those tagged 2 moved as one body. The undoped stacks' and crystalline oxides' values were calculated beforehand in our DFT code, with the same PAW files. A threshold shift is the vacuum step of a blank, which is the same stack with a layer of HfO₂, less this stack's. The learned potential is poor for open 4f shells, so it melted Y in place of Sm, and only the DFT relaxation tells the two apart. There Sm is trivalent, with its 4f electrons held in the core, so their levels are left out of the gap. The blank's layer has as many cations as this one. What HSE06 adds to the blank is taken from a blank with eight. No cell was tested for whether bonds still join the silica to the hafnia.", "check_against_measurements": "At this dose the method failed its check. With La, Al and Y, mean shifts from the blank were 0.165 V off, where predicting no shift gives 0.166, though the three came out in the measured order. From the stack with no layer, which wasn't the check's zero, they were 0.05 V off. The measured values were interpolated or scaled from other doses, and the other elements and quantities are unchecked at this one. No measured shift was compared for Sm.", "limits": "There is no silicon channel, gate metal or fixed charge, and the layer was put at the interface by hand. The potentials have no explicit long-range electrostatics. PET-MAD's energies favour large dipoles more than r²SCAN's do, so it probably exaggerates differences between layers. The slab's free faces can set its gap. The melt's height is fixed by an assumed volume for each oxide, which the added thickness mostly repeats.", "note": "This is one small glass. Its step scatters from glass to glass by 0.6 to 1.2 V, depending on the layer, so only the mean of many is a prediction. A state's shares are as our DFT code divides it among the atoms, and another division would give other shares.", "caution": "Some of these results are doubtful; see the notes after them.", "zero_of_the_shifts": "The blank only adds HfO₂ to HfO₂, which should shift nothing, yet its vacuum step lies 0.21 ± 0.05 V from that of the stack with no layer, for an unknown cause. So the zero of these shifts is unsure by about that much, and those from the blank were mostly more negative than the measured ones.", "threshold_shift_of_all_cells_V": {"mean": -0.344, "standard_error": 0.074, "cells": 128, "mean_from_the_stack_with_no_layer": -0.13}, "r2SCAN": {"vacuum_step_hafnia_less_silica_eV": 0.616, "slab_gap_eV": 3.462, "highest_filled_state_shares": {"O": 0.94, "Si": 0.0, "Hf": 0.04, "Sm": 0.02}, "lowest_empty_state_shares": {"O": 0.71, "Si": 0.24, "Hf": 0.01, "Sm": 0.04}, "threshold_shift_V": -2.229, "largest_force_left_eV_per_angstrom": 0.112, "dopants": {"Sm": {"effective_coordination_number": 4.39, "oxygen_bond_angstrom": 2.269, "share_of_its_oxygens_on_Si": 0.27, "share_of_its_oxygens_on_Hf": 0.73}}, "Si_O_Si_bridges": 47, "oxygens_on_one_Si": 2, "O_O_bonds": 0}, "structure_from_the_learned_potentials": {"cell_angstrom": [10.5, 10.5, 28.0], "elements": "O O O O O O Si O O O O Si O Si O O O O O O Si Si O O O Si O O Si Si O O Si O O O Si Si O O O Si O Si O Si O O O O O Si Si Si O O Si Si O Si O Si O Si O O O Si O O O Si O Hf Hf O O Hf O Hf Hf O O Hf O O Hf O O O O O Hf Hf Hf O O O O O O Hf O Hf O O O Hf O Hf O Hf Hf Hf O O Hf O O O O O O Hf O O O O O O O O Hf O O O Hf Hf O O Hf Hf O O O O Sm Sm O O O Sm Sm O", "tags": "0111001010010010101010111001010000101100101101000110011100100100110111011222112211222222211111112221222212221112211111212111122211211221212221111111111111", "positions_angstrom": [[5.513, 0.102, 5.577], [9.665, 0.602, 9.863], [0.025, 6.39, 12.271], [6.268, 7.08, 10.301], [1.048, 9.253, 6.341], [4.401, 6.578, 8.465], [4.33, 3.655, 9.667], [0.268, 1.223, 5.536], [8.126, 0.264, 12.06], [9.171, 1.807, 7.522], [7.974, 6.078, 5.408], [5.633, 2.645, 12.097], [6.774, 4.021, 6.386], [9.333, 6.546, 8.15], [9.625, 8.782, 11.25], [2.059, 8.61, 8.654], [1.796, 7.525, 10.933], [5.366, 3.629, 8.468], [9.37, 6.615, 9.806], [2.837, 3.448, 9.028], [5.114, 7.692, 9.36], [8.251, 4.642, 6.186], [4.287, 4.999, 10.621], [7.987, 6.902, 12.202], [4.475, 3.7, 12.837], [6.03, 10.327, 8.591], [4.247, 4.987, 6.423], [6.361, 0.088, 10.149], [10.263, 1.562, 8.675], [2.503, 8.768, 10.192], [8.074, 7.434, 7.595], [4.642, 2.486, 6.169], [9.298, 1.867, 5.902], [9.106, 3.44, 5.464], [0.203, 0.512, 12.291], [2.879, 0.58, 6.076], [6.557, 10.417, 11.752], [1.512, 6.113, 11.606], [4.71, 0.629, 8.05], [7.489, 8.835, 5.481], [7.043, 3.245, 12.466], [4.408, 0.924, 6.46], [1.336, 4.87, 10.62], [1.788, 0.861, 11.98], [7.22, 0.104, 7.538], [4.244, 5.221, 12.227], [5.75, 8.758, 8.354], [9.016, 5.047, 7.576], [2.831, 7.26, 6.52], [1.832, 2.303, 11.188], [2.203, 10.178, 10.899], [1.318, 0.357, 6.456], [1.547, 7.996, 7.247], [1.547, 3.382, 10.033], [2.741, 5.759, 12.65], [1.996, 3.878, 15.28], [7.268, 7.373, 6.162], [4.265, 6.544, 6.843], [6.228, 8.9, 12.233], [5.257, 3.793, 6.855], [1.049, 0.831, 7.993], [6.439, 7.325, 11.885], [5.643, 7.14, 6.201], [7.098, 10.354, 5.926], [4.937, 2.512, 10.642], [4.089, 8.477, 10.333], [0.276, 7.023, 7.53], [9.551, 10.412, 11.33], [5.418, 6.285, 12.66], [0.199, 2.996, 9.261], [8.124, 0.929, 5.264], [9.37, 7.181, 11.341], [5.685, 1.882, 18.542], [0.422, 1.796, 22.305], [0.423, 7.051, 22.304], [5.675, 2.949, 22.727], [7.617, 2.151, 16.765], [5.62, 3.408, 17.235], [9.176, 8.201, 22.728], [9.174, 9.636, 21.2], [0.376, 0.739, 18.556], [9.165, 9.87, 19.008], [2.168, 8.199, 22.73], [7.422, 7.052, 22.308], [7.422, 0.547, 20.719], [3.922, 0.547, 20.717], [2.173, 4.385, 21.207], [5.673, 8.2, 22.736], [9.173, 5.758, 22.677], [5.63, 7.162, 18.765], [5.708, 4.632, 19.074], [9.251, 7.305, 15.344], [5.598, 8.502, 17.103], [2.231, 8.587, 17.499], [7.445, 0.639, 18.487], [9.302, 7.181, 18.673], [7.426, 3.273, 20.912], [3.923, 5.798, 20.722], [0.426, 5.79, 20.724], [7.423, 7.36, 17.159], [0.424, 3.264, 20.914], [3.922, 7.049, 22.308], [5.67, 0.509, 22.674], [2.172, 9.634, 21.198], [7.262, 4.77, 17.038], [0.423, 8.514, 20.905], [2.176, 5.756, 22.678], [5.674, 4.389, 21.202], [5.866, 7.861, 15.258], [3.933, 0.748, 18.518], [3.884, 9.867, 17.044], [5.672, 9.637, 21.204], [9.176, 4.387, 21.206], [7.376, 6.019, 18.671], [0.446, 9.769, 17.088], [2.192, 7.217, 19.016], [2.099, 3.39, 17.359], [5.704, 9.906, 18.986], [2.171, 2.946, 22.735], [9.109, 1.889, 18.84], [3.923, 3.272, 20.918], [9.018, 4.204, 15.124], [2.131, 4.644, 19.037], [3.938, 6.026, 18.614], [3.805, 7.361, 17.047], [9.172, 0.506, 22.672], [3.924, 8.52, 20.919], [0.422, 0.54, 20.72], [2.175, 1.866, 18.763], [9.09, 4.636, 19.062], [7.422, 5.799, 20.724], [3.742, 2.109, 16.792], [9.212, 8.51, 17.128], [9.173, 2.948, 22.732], [5.671, 5.758, 22.676], [0.336, 2.202, 17.05], [7.423, 1.803, 22.301], [0.502, 6.093, 18.662], [7.422, 8.521, 20.917], [2.171, 0.504, 22.67], [3.922, 1.799, 22.303], [9.164, 3.361, 17.432], [2.184, 9.892, 19.068], [5.691, 3.199, 15.167], [7.551, 9.83, 16.945], [3.945, 4.587, 17.192], [7.655, 2.637, 14.544], [7.332, 6.353, 15.25], [5.689, 1.043, 12.588], [0.839, 7.188, 16.842], [0.319, 4.707, 17.182], [3.507, 2.52, 14.638], [0.298, 5.596, 15.236], [2.655, 1.029, 13.286]]}, "structure_after_r2SCAN": {"cell_angstrom": [10.5, 10.5, 28.0], "elements": "O O O O O O Si O O O O Si O Si O O O O O O Si Si O O O Si O O Si Si O O Si O O O Si Si O O O Si O Si O Si O O O O O Si Si Si O O Si Si O Si O Si O Si O O O Si O O O Si O Hf Hf O O Hf O Hf Hf O O Hf O O Hf O O O O O Hf Hf Hf O O O O O O Hf O Hf O O O Hf O Hf O Hf Hf Hf O O Hf O O O O O O Hf O O O O O O O O Hf O O O Hf Hf O O Hf Hf O O O O Sm Sm O O O Sm Sm O", "tags": "0111001010010010101010111001010000101100101101000110011100100100110111011222112211222222211111112221222212221112211111212111122211211221212221111111111111", "positions_angstrom": [[5.513, 0.102, 5.577], [9.632, 0.579, 9.826], [-0.006, 6.364, 12.185], [6.246, 7.127, 10.353], [1.048, 9.253, 6.341], [4.401, 6.578, 8.465], [4.331, 3.659, 9.679], [0.268, 1.223, 5.536], [8.13, 0.262, 12.067], [9.171, 1.807, 7.522], [7.974, 6.078, 5.408], [5.813, 2.744, 12.051], [6.774, 4.021, 6.386], [9.333, 6.546, 8.15], [9.595, 8.77, 11.215], [2.059, 8.61, 8.654], [1.875, 7.483, 10.96], [5.366, 3.629, 8.468], [9.336, 6.616, 9.785], [2.837, 3.448, 9.028], [5.11, 7.702, 9.377], [8.251, 4.642, 6.186], [4.208, 4.99, 10.637], [7.955, 6.898, 12.2], [4.674, 3.73, 12.856], [6.03, 10.327, 8.591], [4.247, 4.987, 6.423], [6.386, 0.1, 10.135], [10.263, 1.562, 8.675], [2.492, 8.748, 10.183], [8.074, 7.434, 7.595], [4.642, 2.486, 6.169], [9.298, 1.867, 5.902], [9.106, 3.44, 5.464], [0.165, 0.537, 12.259], [2.879, 0.58, 6.076], [6.55, 10.438, 11.737], [1.49, 6.079, 11.587], [4.71, 0.629, 8.05], [7.489, 8.835, 5.481], [7.283, 3.236, 12.275], [4.408, 0.924, 6.46], [1.317, 4.851, 10.586], [1.767, 0.782, 11.907], [7.22, 0.104, 7.538], [4.212, 5.187, 12.254], [5.75, 8.758, 8.354], [9.016, 5.047, 7.576], [2.831, 7.26, 6.52], [1.857, 2.285, 11.218], [2.033, 10.168, 10.731], [1.318, 0.357, 6.456], [1.547, 7.996, 7.247], [1.561, 3.356, 10.049], [2.653, 5.615, 12.686], [2.481, 3.276, 15.092], [7.268, 7.373, 6.162], [4.265, 6.544, 6.843], [6.201, 8.949, 12.253], [5.257, 3.793, 6.855], [1.049, 0.831, 7.993], [6.388, 7.355, 11.963], [5.643, 7.14, 6.201], [7.098, 10.354, 5.926], [5.007, 2.555, 10.646], [4.086, 8.54, 10.31], [0.276, 7.023, 7.53], [9.542, 10.395, 11.296], [5.287, 6.344, 12.618], [0.209, 2.973, 9.28], [8.124, 0.929, 5.264], [9.329, 7.167, 11.326], [6.175, 1.234, 18.315], [0.893, 1.128, 22.044], [0.893, 6.383, 22.042], [6.146, 2.281, 22.465], [8.064, 1.531, 16.498], [6.124, 2.782, 17.027], [9.647, 7.533, 22.467], [9.644, 8.968, 20.938], [0.848, 0.08, 18.303], [9.633, 9.217, 18.746], [2.638, 7.531, 22.468], [7.893, 6.384, 22.047], [7.892, -0.121, 20.457], [4.392, -0.121, 20.455], [2.643, 3.717, 20.945], [6.144, 7.532, 22.474], [9.644, 5.09, 22.415], [6.099, 6.513, 18.519], [6.196, 3.979, 18.804], [9.718, 6.75, 15.102], [6.061, 7.884, 16.868], [2.709, 7.946, 17.238], [7.92, 0.005, 18.237], [9.769, 6.525, 18.393], [7.896, 2.605, 20.65], [4.393, 5.13, 20.46], [0.896, 5.122, 20.462], [7.863, 6.74, 16.903], [0.895, 2.596, 20.653], [4.392, 6.381, 22.046], [6.14, -0.159, 22.412], [2.642, 8.966, 20.937], [7.778, 4.133, 16.785], [0.893, 7.846, 20.644], [2.646, 5.088, 22.416], [6.145, 3.721, 20.941], [6.375, 7.391, 14.958], [4.408, 0.098, 18.283], [4.346, 9.245, 16.772], [6.143, 8.969, 20.943], [9.647, 3.719, 20.944], [7.863, 5.386, 18.412], [0.919, 9.118, 16.834], [2.676, 6.581, 18.758], [2.565, 2.745, 17.167], [6.177, 9.244, 18.694], [2.641, 2.278, 22.473], [9.578, 1.243, 18.566], [4.394, 2.604, 20.656], [9.556, 3.554, 14.847], [2.608, 4.008, 18.789], [4.416, 5.389, 18.358], [4.297, 6.723, 16.771], [9.642, -0.162, 22.411], [4.394, 7.852, 20.658], [0.892, -0.128, 20.459], [2.644, 1.222, 18.542], [9.56, 3.98, 18.802], [7.892, 5.131, 20.463], [4.245, 1.472, 16.615], [9.658, 7.892, 16.879], [9.644, 2.28, 22.47], [6.141, 5.09, 22.415], [0.827, 1.55, 16.806], [7.894, 1.135, 22.04], [0.981, 5.46, 18.418], [7.892, 7.853, 20.656], [2.642, -0.164, 22.409], [4.392, 1.131, 22.041], [9.642, 2.722, 17.175], [2.658, 9.247, 18.802], [6.174, 2.68, 14.927], [8.046, 9.224, 16.675], [4.426, 3.947, 16.943], [8.135, 2.03, 14.228], [7.789, 5.743, 14.914], [5.747, 1.115, 12.556], [1.342, 6.537, 16.593], [0.796, 4.053, 16.954], [4.008, 1.893, 14.458], [0.876, 4.986, 14.959], [2.737, 0.63, 13.111]]}, "notes_on_the_results": {"known_limit": "Where our DFT code holds a lanthanide's 4f shell in the core, it uses pslibrary's PAW files with an added f projector. That projector was set by agreement with VASP, so a repeat in VASP isn't wholly independent. "}, "run_times": ["melt and quench of 2 cells with the learned potential PET-MAD, 64 runs (154 atoms): 2,962 to 6,970 s each on 4 vCPUs (AMD EPYC).", "r²SCAN relaxation in our DFT code, 128 runs (154 atoms): 125 to 928 s each on 16 vCPUs (AMD EPYC, Intel Xeon).", "HSE06 single point in our DFT code, 4 runs (154 atoms): 391 to 704 s each on 16 vCPUs (AMD EPYC, Intel Xeon)."]}